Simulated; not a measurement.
{"formula": "SrAgAs", "space_group": "P6_3/mmc", "property": "relaxed structure and formation energy", "method": {"name": "r²SCAN", "program": "dft", "known_error": "On compounds other than oxides and halides in our tests, it missed measured formation enthalpies by 0.06 eV per atom and volumes by 1.6% on average. Its competing phases and elements may have used any of our builds. Put on one zero, their energies agreed within 0.13 meV per atom in nine of ten, but about one magnetic run in fifty ended in another state."}, "notes": ["A learned potential took the relaxation's first steps, and DFT finished it. No distortion of lower symmetry was looked for, except any that an order of spins or orbitals brings, so the crystal may be unstable against one.", "The hull is built from a list of measured and predicted phases of these elements, in the same method. Most of those were relaxed by a learned potential and then loosely by DFT, which in a few left the potential's cell as it was.", "In our tests the cohesive energies of 22 transition metals missed by 0.4 eV per atom on average, and a compound carries its elements' errors in proportion.", "The formation energy is relative to fcc Sr (ferromagnetic in r²SCAN, unlike the real metal; the moments lower that metal by about 8 meV per Sr atom), fcc Ag and black As (not its usual form)."], "caution": "Some of these results are doubtful; see the notes after them.", "values": {"formation_energy_eV_per_atom": -0.923, "energy_above_hull_meV_per_atom": 0, "cohesive_energy_eV_per_atom": 3.43, "band_gap_eV": 0.1, "gap_is_direct": true, "least_direct_gap_eV": 0.1, "density_g_per_cm3": 6.01, "volume_Å3_per_atom": 24.9, "magnetic_order": "none", "dimensions_of_bonding": 3, "is_polar": false, "nearest_neighbours_Å": {"Ag–As": 2.62, "Sr–Ag": 3.35}, "neighbours": {"Sr": "6 Ag at 3.35 Å and 6 As at 3.35 Å [SrAs₆ octahedron, angles 85 to 95°]", "Ag": "3 As at 2.62 Å and 6 Sr at 3.35 Å [AgAs₃ trigonal plane]", "As": "3 Ag at 2.62 Å and 6 Sr at 3.35 Å"}, "lowest_mixture_of_other_formulas": [{"formula": "SrAs", "space_group": "P-62m", "share_of_atoms": 0.667, "formation_energy_eV_per_atom": -1.291, "structure_is_from": "the Materials Project"}, {"formula": "Ag", "share_of_atoms": 0.333}], "energy_above_that_mixture_meV_per_atom": -62}, "measured": ["Measured at an unlisted temperature: a = 4.529 Å and c = 8.291 Å (Zeitschrift für Naturforschung B 33, 983, 1978; COD 7209311). The relaxed volume is 1.4% larger.", "Measured: volume 24.55 Å³/atom (diffraction)."], "structure": {"cell": {"a": 4.537, "c": 8.379}, "sites": [["Sr", "2a", 0, 0, 0], ["Ag", "2c", "1/3", "2/3", 0.25], ["As", "2d", "1/3", "2/3", 0.75]], "relaxed_in": "r²SCAN", "before_relaxation": {"source": "a measured one from the Crystallography Open Database", "space_group": "P6_3/mmc", "cell": {"a": 4.529, "c": 8.291}, "sites": [["Sr", "2a", 0, 0, 0], ["Ag", "2c", "1/3", "2/3", 0.25], ["As", "2d", "1/3", "2/3", 0.75]]}}, "notes_on_the_results": {"notes": ["With a gap as narrow as this crystal's, r²SCAN can put the wrong valley lowest, as it does in Ge.", "Through its 6 As, Sr shares faces with 2 Sr, edges with 6 Sr and 6 Ag, and corners with 12 Sr (Sr–As–Sr 134°) and 6 Ag. Through its 3 As, Ag shares edges with 6 Sr, and corners with 6 Sr and 6 Ag (Ag–As–Ag 120°).", "Learned potentials relaxed some other structures of this formula and put them higher, and DFT didn't calculate them, so one may still be lower. The nearest is in space group P-62m, and is estimated to lie about 55 meV per atom higher.", "The relaxed crystal is itself among the listed phases, one from the Materials Project, and the Materials Project or the COD lists a sample in its space group.", "No moments survive from a start with parallel spins.", "The band gap is direct, at Γ.", "In r²SCAN, a gap as narrow as this crystal's is often half the real one, or less."]}, "run_times": {"relaxation_and_ground_state": ["r²SCAN single point, 5 runs (6 atoms): from 4 s (108 k-points, light settings) to 10 s (384 k-points) on 4 vCPUs (AMD EPYC), summing to 33 s.", "r²SCAN relaxation (6 atoms, 196 k-points, 5 steps): 7 s on 4 vCPUs (AMD EPYC).", "r²SCAN single point with band energies, 3 runs (6 atoms, 196 k-points): from 6 s (bands at 3 k-points) to 13 s (bands at 90 k-points) on 4 vCPUs (AMD EPYC), summing to 27 s.", "Together these used 4.5 vCPU-minutes."]}}